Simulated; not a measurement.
{"formula": "Pd4Cu5Ag", "space_group": "P4/mmm", "property": "electric field gradients and quadrupole couplings", "method": {"name": "r²SCAN", "program": "our DFT code", "known_error": "In our tests on 74 crystals, 83 quadrupole couplings of various elements lay typically 10% from the measured ones, and within 25% four times in five, though small ones can be far off."}, "notes": ["The gradients are for atoms at rest. Vzz is the tensor's principal value of largest size. A coupling is the size of eQVzz/h, for the isotope's tabulated quadrupole moment Q (Stone, IAEA, INDC(NDS)-0833, 2021). A site's number counts its element's sites in the structure's order."], "caution": "Some of these results are doubtful; see the notes after them.", "values": {"sites": {"Pd1": {"Vzz_1e21_V_per_m2": -0.02}, "Pd2": {"Vzz_1e21_V_per_m2": 0.77, "asymmetry": 0.0, "isotope": "105Pd", "quadrupole_coupling_size_MHz": 12.3, "highest_NQR_line_MHz": 3.69}, "Cu1": {"Vzz_1e21_V_per_m2": 0.05, "asymmetry": 0.0, "Vzz_axis": "along c", "isotope": "63Cu", "quadrupole_coupling_size_MHz": 0.279, "highest_NQR_line_MHz": 0.139}, "Cu2": {"Vzz_1e21_V_per_m2": 0.07, "asymmetry": 0.0, "Vzz_axis": "along c", "isotope": "63Cu", "quadrupole_coupling_size_MHz": 0.395, "highest_NQR_line_MHz": 0.198}, "Cu3": {"Vzz_1e21_V_per_m2": 0.83, "asymmetry": 0.0, "Vzz_axis": "along c", "isotope": "63Cu", "quadrupole_coupling_size_MHz": 4.39, "highest_NQR_line_MHz": 2.19}, "Ag": {"Vzz_1e21_V_per_m2": -3.22, "asymmetry": 0.0}}}, "structure": {"cell": {"a": 3.003, "c": 14.894}, "sites": [["Pd", "2g", 0, 0, 0.0988], ["Pd", "2g", 0, 0, 0.2967], ["Cu", "1c", 0.5, 0.5, 0], ["Cu", "2h", 0.5, 0.5, 0.197], ["Cu", "2h", 0.5, 0.5, 0.3932], ["Ag", "1b", 0, 0, 0.5]], "relaxed_in": "r²SCAN", "starting_structure": "a calculated one from the Alexandria database"}, "ground_state": {"method": "r²SCAN", "program": "our DFT code", "energy_above_hull_meV_per_atom": 20, "magnetic_order": "none"}, "notes_on_the_results": {"notes": ["At Cu1, a coarser mesh of k-points changes the gradient by 14%.", "By Löwdin's projections, Cu1's d orbitals hold 9.77 electrons, and dxy + dx²−y² − (dxz + dyz)/2 − dz² is 0.00, with z along the axis of Vzz; Cu2's d orbitals hold 9.78 electrons, and dxy + dx²−y² − (dxz + dyz)/2 − dz² is 0.00, with z along the axis of Vzz; Cu3's d orbitals hold 9.81 electrons, and dxy + dx²−y² − (dxz + dyz)/2 − dz² is 0.00, with z along the axis of Vzz. These counts move charge from anions to cations, so they compare only between sites with like neighbours, and to about 0.03 electron. A positive imbalance makes Vzz more positive, but uneven p orbitals, which aren't counted, often outweigh it.", "The gradient at Pd1 and Pd2 is what is left of large parts that cancel. In our repeats of gradients over 0.3 × 10²¹ V/m² that passed our other checks, our DFT code's and VASP's sizes differed by over a quarter at 3 of 36 sites of Pd and 12 of 55 of Pt.", "At Pd1, Pd2 and Ag, a coarser mesh of k-points may change the gradient by up to a quarter, or by 0.04 × 10²¹ V/m² where it is small.", "At Pd1 the asymmetry comes out as 0.00, and 105Pd's coupling and highest NQR line as 0.305 and 0.092 MHz. Only Vzz is given as a value, and it shows only that the gradient is near zero, since in a metal so small a one may be mostly the k-mesh's noise."]}, "run_times": {"this_property": ["Our DFT code, r²SCAN single point with electric field gradients (10 atoms, 2,888 k-points): 28 s on 16 vCPUs (AMD EPYC).", "Our DFT code, r²SCAN single point with electric field gradients (10 atoms, 1,350 k-points): 60 s on 4 vCPUs (AMD EPYC).", "Our DFT code, r²SCAN single point (10 atoms, 676 k-points): 41 s on 4 vCPUs (AMD EPYC).", "Together these used 14 vCPU-minutes."]}}